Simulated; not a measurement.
{"formula": "Cr3Ir", "space_group": "Pm-3n", "property": "shifts of the vibrations at Γ with pressure", "method": {"name": "harmonic modes at Γ, from force constants by displacements in r²SCAN, in cells with 2% less and more volume, with the shape and atoms relaxed, in the same magnetic order", "program": "The DFT code, with our own scripts for the modes and their slopes", "known_error": "In our only test on a metal, Sb, the slope was nearly twice the measured one, while in 14 insulators without moments, half of 62 measured slopes, all under 10 cm⁻¹ per GPa, were met within 0.4."}, "notes": ["A Grüneisen parameter is −d ln ν/d ln V, and a slope is that times the frequency over the bulk modulus, both at zero pressure and 0 K.", "In our tests, two codes' Grüneisen parameters differed by up to 0.15 for lines above 170 cm⁻¹, and mostly by up to 0.4 for those from 90 to 150, and none under 90 was compared. For a line near 90 cm⁻¹ that pressure softens fast, they were −5.9 and −4.4.", "In our tests on 20 non-magnetic metals in r²SCAN, 1.5 times the k-points along each axis changed the highest line's Grüneisen parameter by 3% or less in 18, and by 10 and 14% in the other two.", "The magnetic order lowers the symmetry, and so splits some lines. Their means are given.", "The k-points can move a metal's low modes far: in our tests a denser mesh raised one by half in one metal, and made a large imaginary one real in another.", "The values leave out spin–orbit coupling.", "The remaining notes are on the crystal's structure and ground state.", "A real form can lie above another if it is made at high pressure or temperature. DFT can also misrank two forms, as r²SCAN puts rutile above anatase, and hcp Co above bcc.", "r²SCAN puts the magnetic metals Cr, Fe and Co too low in energy beside many of their compounds, so one that has been made can seem unstable, most of all where that element is among its competing phases.", "r²SCAN can give a metal moments that are too large, or that the real one lacks, and can choose the wrong order."], "caution": "Some of these results are doubtful; see the notes after them.", "values": {"highest_mode_slope_cm-1_per_GPa": 3.0, "highest_mode_gruneisen_parameter": 1.71, "least_gruneisen_parameter_of_modes_from_50_cm-1": 1.47, "modes": [{"frequency_cm-1": 113, "symmetry": "T2u", "allowed_in": "neither Raman nor infrared", "gruneisen_parameter": 1.7, "slope_cm-1_per_GPa": 1.1, "kinetic_energy_and_motion": "Ir 85%"}, {"frequency_cm-1": 166, "symmetry": "T1u", "allowed_in": "infrared", "gruneisen_parameter": 2.5, "slope_cm-1_per_GPa": 2.5, "kinetic_energy_and_motion": "Cr 98%"}, {"frequency_cm-1": 194, "symmetry": "T1u", "allowed_in": "infrared", "gruneisen_parameter": 2.58, "slope_cm-1_per_GPa": 3.0, "kinetic_energy_and_motion": "Cr 57%, Ir 43%"}, {"frequency_cm-1": 222, "symmetry": "T1g", "allowed_in": "neither Raman nor infrared", "gruneisen_parameter": 2.11, "slope_cm-1_per_GPa": 2.9, "kinetic_energy_and_motion": "Cr 100%"}, {"frequency_cm-1": 239, "symmetry": "T2u", "allowed_in": "neither Raman nor infrared", "gruneisen_parameter": 2.49, "slope_cm-1_per_GPa": 3.6, "kinetic_energy_and_motion": "Cr 85%"}, {"frequency_cm-1": 255, "symmetry": "T2g", "allowed_in": "Raman", "gruneisen_parameter": 2.21, "slope_cm-1_per_GPa": 3.4, "kinetic_energy_and_motion": "Cr 100%"}, {"frequency_cm-1": 270, "symmetry": "A2g", "allowed_in": "neither Raman nor infrared", "gruneisen_parameter": 1.47, "slope_cm-1_per_GPa": 2.4, "kinetic_energy_and_motion": "Cr 100%"}, {"frequency_cm-1": 288, "symmetry": "Eg", "allowed_in": "Raman", "gruneisen_parameter": 1.71, "slope_cm-1_per_GPa": 3.0, "kinetic_energy_and_motion": "Cr 100%"}], "bulk_modulus_GPa": 165}, "structure": {"cell": {"a": 4.716}, "sites": [["Cr", "6c", 0.25, 0, 0.5], ["Ir", "2a", 0, 0, 0]], "relaxed_in": "r²SCAN", "starting_structure": "a measured one from the Crystallography Open Database"}, "ground_state": {"method": "r²SCAN", "program": "dft", "energy_above_hull_meV_per_atom": 89, "magnetic_order": "antiferromagnetic"}, "notes_on_the_results": {"notes": ["If it's really a metal, free electrons largely hide the infrared lines.", "A separate calculation of its harmonic spectrum, by frozen waves, found no imaginary mode at its own wavevectors.", "The remaining notes are on the crystal's structure and ground state.", "Another structure of this formula, one built by analogy with a form of Mn₃Ir, in space group Cmcm, lies 7 meV per atom below the crystal.", "In its magnetic order, a distortion strains the crystal by up to 1.2%, which is averaged out in the structure that is given."]}, "run_times": {"this_property": ["r²SCAN relaxation in a fixed cell, 5 runs (8 atoms, 864 k-points, spin-polarised): from 16 s (1 step) to 24 s (2 steps) on 16 vCPUs (AMD EPYC), summing to 98 s.", "r²SCAN finite-difference Γ-point phonons with their ground state, 3 runs (8 atoms, 864 k-points, spin-polarised): 9.6 to 12 min each on 16 vCPUs (AMD EPYC), summing to 31 min.", "Together these used 8.8 vCPU-hours."]}}